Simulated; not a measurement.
{"formula": "LaScO3", "space_group": "Pnma", "property": "relaxed structure and ground state", "method": {"name": "PBE", "program": "VASP 6.6.1", "in_general": "The crystal is relaxed with density functional theory in VASP, a plane-wave PAW code, using PBE, a GGA functional, with spin. DFT starts from a learned potential's guess (PET-MAD or PET-OMat) where that lies near the starting structure, and from the starting structure too where the guess goes far. A few collinear magnetic orders are tried wherever a moment survives, and the relaxation keeps the starting symmetry unless such an order lowers it. All this is at 0 K, for perfectly ordered crystals, without zero-point energy, spin–orbit coupling, a Hubbard U or long-range dispersion forces. VASP gives the energies, forces and stresses, and our own optimiser moves the atoms and the cell, with the stress corrected for the finite cutoff."}, "values": {"volume_Å3_per_atom": 13.53, "density_g_per_cm3": 5.69, "formation_energy_eV_per_atom": -3.519, "band_gap_eV": 3.92, "least_direct_gap_eV": 3.92, "magnetic_order": "none"}, "structure": {"cell": {"a": 5.834, "b": 8.142, "c": 5.696}, "sites": [["La", "4c", 0.0457, 0.25, 0.4882], ["Sc", "4a", 0, 0, 0], ["O", "4c", 0.4649, 0.25, 0.6013], ["O", "8d", 0.2033, 0.5539, 0.7035]], "relaxed_in": "PBE", "starting_structure": "a measured one from the Crystallography Open Database", "before_relaxation": {"space_group": "Pnma", "cell": {"a": 5.791, "b": 8.095, "c": 5.68}, "sites": [["La", "4c", 0.0428, 0.25, 0.49], ["Sc", "4a", 0, 0, 0], ["O", "4c", 0.4723, 0.25, 0.5968], ["O", "8d", 0.2042, 0.5521, 0.7073]]}}, "measured": ["Measured at an unlisted temperature: a = 5.791 Å, b = 8.095 Å and c = 5.680 Å (Liferovich and Mitchell, Journal of Solid State Chemistry 177, 2188, 2004; COD 1532823). The relaxed volume is 1.6% larger. In the measured cell, the relaxed fractional coordinates put every atom within 0.05 Å of its measured place."], "notes_on_the_results": {"notes": ["Relaxed LaScO₃: space group Pnma, 20 atoms in the primitive cell, 13.53 Å³ per atom, 5.69 g/cm³", "Neighbours: La has 8 O at 2.39 to 2.91 Å [2 more O at 3.39 to 3.45 Å]. Sc has 6 O (2 at 2.11 and 4 at 2.13 Å) [ScO₆ octahedron]. O1 has 2 Sc at 2.13 Å (147° apart) and 2 La at 2.39 and 2.53 Å. O2 has 2 Sc at 2.11 and 2.13 Å (148° apart) and 3 La (1 at 2.42, 1 at 2.71 and 1 at 2.91 Å). The shortest La–Sc distance is 3.34 Å and La–La 3.98 Å.", "Formation energy: −3.519 eV per atom, from double hcp La (space group P6_3/mmc), hcp Sc (space group P6_3/mmc) and O₂ molecules.", "Magnetism: no moments survive from a start with parallel spins.", "Band gap (PBE): 3.92 eV, direct, at Γ."]}, "run_times": {"this_calculation": ["VASP, PBE single point, 2 runs (20 atoms): 65 s (24 k-points, spin-polarised, light settings) and 96 s (72 k-points) on 32 vCPUs (AMD EPYC).", "The learned potential PET-OMat, finite-difference Hessian to precondition DFT's relaxation (20 atoms): 13 s on 4 vCPUs (AMD EPYC).", "VASP, PBE relaxation (20 atoms, 24 k-points, 3 steps): 1.8 min on 32 vCPUs (AMD EPYC).", "VASP, PBE single point with band energies (20 atoms, 36 k-points, bands at 106 k-points): 6.2 min on 32 vCPUs (AMD EPYC).", "Together these used 5.7 vCPU-hours."]}}